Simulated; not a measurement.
{"formula": "V6MoCr3", "space_group": "P2_1/m", "property": "altermagnetism and spin splitting", "method": {"name": "r²SCAN", "program": "dft", "known_error": "Its classing of a given order agreed with a second analysis for all 137 antiferromagnets in our tests, so it is as sure as the calculated order and structure."}, "notes": ["In the calculated order, spins are opposed in all of the Cr1–V6 pairs at 2.51 Å and in all of the Cr3–V2 pairs at 2.52 Å. An element's sites are numbered as they come in the structure. The real crystal's pattern can be another.", "The remaining notes are on the crystal's structure and ground state.", "r²SCAN puts the magnetic metals Cr, Fe and Co too low in energy beside many of their compounds, so one that has been made can seem unstable, most of all where that element is among its competing phases.", "r²SCAN can give a metal moments that are too large, or that the real one lacks, and can choose the wrong order."], "caution": "The crystal's structure or ground state is in some doubt; see the notes after the results.", "values": {"is_altermagnet": false, "largest_spin_moment_within_a_sphere_μB": 1.53}, "structure": {"cell": {"a": 7.297, "b": 4.165, "c": 8.973, "beta": 105.95}, "sites": [["V", "2e", 0.0483, 0.25, 0.4019], ["V", "2e", 0.2422, 0.25, 0.9988], ["V", "2e", 0.3499, 0.25, 0.3064], ["V", "2e", 0.4458, 0.25, 0.5973], ["V", "2e", 0.658, 0.25, 0.2035], ["V", "2e", 0.8546, 0.25, 0.7973], ["Mo", "2e", 0.5511, 0.25, 0.8958], ["Cr", "2e", 0.1445, 0.25, 0.6978], ["Cr", "2e", 0.7516, 0.25, 0.4972], ["Cr", "2e", 0.9545, 0.25, 0.103]], "relaxed_in": "r²SCAN", "starting_structure": "a calculated one from the Alexandria database"}, "ground_state": {"method": "r²SCAN", "program": "dft", "energy_above_hull_meV_per_atom": 41, "magnetic_order": "antiferromagnetic", "kind_of_order_is_decided_in_this_method": false}, "notes_on_the_results": {"notes": ["It isn't an altermagnet, since a translation takes one spin's atoms to the other's, which makes the two spins' bands the same at every k-point. None of the orders that were searched is one.", "The remaining notes are on the crystal's structure and ground state.", "The magnetic order is undecided, since the lowest states are too close to rank with confidence."]}}